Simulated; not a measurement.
{"formula": "YScPt4Al2", "space_group": "P-6m2", "property": "orbital make-up of the electronic states", "method": {"name": "r²SCAN, with Löwdin's projections of the states", "program": "our DFT code", "known_error": "In our tests on 61 crystals, our DFT code and VASP agreed within 0.05 eV on a centre and 1 point on a share nine times in ten, but another choice of orbitals often changes a share by 10 to 60% of itself, and typically moves a centre by 0.1 eV, or by 0.3 for an early metal's d and 0.7 for a metal's p."}, "notes": ["Our DFT code projects the states on free atoms' orbitals, made orthogonal by Löwdin's method, and our own script averages over energy, so counts and shares are approximate.", "A shell's centre is the mean energy of the middle 80% of its filled states, over all its element's atoms, and its marks are the means around their 10% and 90% points. Its count includes its share of the bonds, so a formally empty shell has one too.", "Energies are from the Fermi level, and states are counted down to −12 eV, or −17 for Y 4d, Sc 3d and Al 3p. A shell may have gaps between its marks, so its centre is a mean and needn't be a level. Weight in a distant band can pull a mark far out, and the centre too.", "Densities of states are of both spins, and are converged to about 5%, except beside narrow peaks and in dips. Those at the Fermi level are averaged over about 0.1 eV, so beside a steep edge they take in its tail.", "The rest of the states lies in shells that aren't named, such as most elements' outer s, or in no orbital, as between the atoms. Most metals' empty p shells aren't projected on, so their neighbours' counts and shares take in part of that weight.", "The d shells of Y and Sc are wide enough to take in part of the neighbours' states, so their weight in the filled states and at the Fermi level can be too high.", "These states are calculated without spin–orbit coupling, which would split Pt 5d."], "values": {"filled_shells": {"Y 4d": {"electrons_per_atom": 2.0, "centre_eV": -2.81, "lower_mark_eV": -6.1, "upper_mark_eV": -0.3}, "Sc 3d": {"electrons_per_atom": 1.7, "centre_eV": -2.63, "lower_mark_eV": -5.8, "upper_mark_eV": -0.3}, "Pt 5d": {"electrons_per_atom": 9.0, "centre_eV": -3.65, "lower_mark_eV": -5.4, "upper_mark_eV": -1.9}, "Al 3p": {"electrons_per_atom": 2.2, "centre_eV": -3.73, "lower_mark_eV": -6.6, "upper_mark_eV": -0.4}}, "states_at_the_fermi_level_per_eV_per_atom": 0.49, "mean_states_per_eV_per_atom_in_ranges_from_the_fermi_level": {"−1.5 to 0 eV": 0.46, "−0.3 to 0 eV": 0.49, "0 to 0.3 eV": 0.54, "0 to 1.5 eV": 0.35}, "shares_at_the_fermi_level_percent": {"Al 3p": 32, "Pt 5d": 16, "Sc 3d": 16, "Y 4d": 16, "the rest": 20}, "states_at_the_fermi_level_per_eV_per_atom_of_its_element": {"Y 4d": 0.63, "Sc 3d": 0.63, "Pt 5d": 0.16, "Al 3p": 0.62}}, "structure": {"cell": {"a": 4.272, "c": 9.017}, "sites": [["Y", "1a", 0, 0, 0], ["Sc", "1d", "1/3", "2/3", 0.5], ["Pt", "2g", 0, 0, 0.3449], ["Pt", "2h", "1/3", "2/3", 0.1749], ["Al", "2i", "2/3", "1/3", 0.2583]], "relaxed_in": "r²SCAN", "starting_structure": "a calculated one from the Open Quantum Materials Database"}, "ground_state": {"method": "r²SCAN", "program": "our DFT code", "energy_above_hull_meV_per_atom": 23, "magnetic_order": "none"}, "notes_on_the_results": {"notes": ["Within 1.5 eV of the Fermi level the density of states, per eV and atom and averaged over about 0.1 eV, is highest (0.81) at the lower end of that range. Within 1.5 eV of the Fermi level it is lowest (0.18) at +1.00 eV."]}, "run_times": {"this_property": ["Our DFT code, r²SCAN single point with density of states (8 atoms, 400 k-points, 2,592-point k-mesh for the density of states): 44 s on 4 vCPUs (AMD EPYC)."]}}